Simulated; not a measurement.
{"formula": "MgSi2", "space_group": "R-3m", "property": "barrier to an atom's migration", "of": {"atom": "Si", "mechanism": "vacancy", "path": "the easiest"}, "method": {"name": "r²SCAN in a supercell, on paths from nudged elastic bands in the learned potential PET-MAD", "program": "The DFT code, with UPET 0.3.1 and ASE 3.30 for the paths", "known_error": "For vacancies in eight pure metals in our tests, plain r²SCAN missed measured barriers by 0.12 eV on average."}, "notes": ["The barrier is the least energy, above the lowest form of one isolated vacancy, at which the hops that were found join into an endless path. The energy to make the vacancy, its binding to other defects, and zero-point motion are left out.", "The supercell has 48 atoms and repeats every 9.8 Å, with the crystal's lattice held. The vacancy is neutral, since the crystal is a metal.", "The potential's own figures and the size corrections come from structures that the learned potential PET-MAD relaxed and DFT didn't. The potential was trained on r²SCAN.", "Only hops between Si's own sites were tried, though in an alloy a path through another element's may be lower.", "Each energy has its own size correction, for the strain between the defect and its periodic copies, which the potential finds in a cell of 288 atoms.", "The search follows a limited number of forms and hops, and can miss a lower path.", "Fixed settings of the search for hops, unless a run says otherwise: BFGS relaxes the defect's forms to 0.015 eV/Å or for 150 steps, whichever comes first. Each hop is first relaxed halfway along, in up to 5 of the roomiest ways past the atoms in between. Only hops that may bear on a barrier, and a few more, get a band, by one of those ways. Another way gets one only if its middle lies below that band's top, so a lower way can be missed. A band starts with 5 to 9 images between its ends, and has springs of 1 eV/Å² and the improved tangent. FIRE moves it to 0.3 eV/Å or for 25 steps, and then, with its top image climbing and looser limits for the others, to 0.04 eV/Å or for 80 steps. A band that passes a resting place is split there. A top image that hasn't settled is then moved on its own, by BFGS. A hop is given up if its ends relax to other places, if over 0.12 eV/Å is left on its top image, or if an atom jumps over 2.2 Å between images. In a larger cell BFGS relaxes each form and saddle to 0.01 eV/Å or for 110 steps, with a saddle kept from moving along its unstable mode, or along its band if none is found. It counts as lost there if its fastest atom's distance to one of its 4 nearest neighbours changes by over 0.3 Å. Any band still running 120 minutes into the search is stopped, and so is any relaxation at 180 minutes.", "Fixed settings of the denser bands in PET-MAD: up to 12 hops that still have no saddle, and may decide the easiest path or the barrier that was asked for, get such bands from two starts, and keep the lower. Those have 7 to 35 images between their ends, whatever number the run has set, and springs of 5 eV/Å². FIRE moves them whole for up to 250 steps, and only then do their top images climb, by BFGS. They are given up 220 minutes into the search, and in this potential the search's other two limits on time are 180 minutes longer than usual.", "Fixed settings of DFT's correction of a hop: it takes up to 10 quasi-Newton steps, which start from the potential's force constants and move no atom over 0.2 Å. They end once the next is predicted to change the energy by under 0.02 eV, or 0.06 after the last that is allowed, and that change is added. A saddle whose first forces reach 0.15 eV/Å (rms) is also tested by a step off it, if any step is left."], "caution": "The crystal's structure or ground state is in some doubt; see the notes after the results.", "values": {"barrier_eV": 0.27, "path_crosses_the_crystal": "in the ab plane", "hops_calculated_in_DFT": [{"between": "two Si sites", "length_Å": 2.38, "saddle_above_the_lowest_form_eV": 0.27}], "neighbours_of_the_moving_atom": {"at_the_limiting_saddle": "2 Mg at 2.68 Å and 4 Si at 2.69 Å", "nearest_other_atom_there": "Mg at 3.65 Å", "nearest_Mg_there_had_they_not_moved": "2.61 Å", "nearest_Mg_when_it_is_on_its_lattice_site": "4 at 2.86 Å"}, "size_correction_in_the_barrier_eV": -0.04, "by_the_learned_potential_alone": {"barrier_eV": 0.21, "energies_along_the_limiting_hop_without_size_correction_eV": [0.0, 0.08, 0.19, 0.25, 0.19, 0.09, 0.01], "limiting_hop_bows_by_Å": 0.0}}, "structure": {"cell": {"a": 3.733, "c": 14.282}, "sites": [["Mg", "3a", 0, 0, 0], ["Si", "6c", 0, 0, 0.2018]], "relaxed_in": "r²SCAN", "starting_structure": "a calculated one from the Alexandria database"}, "ground_state": {"method": "r²SCAN", "program": "dft", "energy_above_hull_meV_per_atom": 133, "magnetic_order": "none"}, "notes_on_the_results": {"notes": ["On the potential's vacancy and saddle, r²SCAN found forces of 0.12 eV/Å (rms). Relaxing them in r²SCAN moved atoms by up to 0.06 Å. That took 1 step for the vacancy and 1 step for the saddle.", "Of 7 candidate hops, the potential has a finished band for 4. With no correction for the cell's size, it has the limiting hop's top at 0.25 eV. The lowest hops that this calculation left to the potential are one of 4.43 Å, with its top at 2.19 eV; one of 4.33 Å, at 2.95 eV; one of 5.23 Å along ⟨−1 1 1⟩, at 3.30 eV. Those with no finished band include one of 3.73 Å along a, whose roughly relaxed middle lies at 1.41 eV.", "No barrier is given for all three directions, since the lowest path that was found between Si's own sites needs a hop of 4.33 Å, while Mg's lie 2.86 Å from them, so that a cycle of jumps through those, which isn't tried, may be lower.", "In the supercell the potential has 0.25 eV for the saddle that limits its own easiest path, and on the same structures, with no atom moved, a second potential, PET-OMat, has 0.13 eV.", "The remaining notes are on the crystal's structure and ground state.", "Learned potentials relaxed some other structures of this formula and put them higher, and DFT didn't calculate them, so one may still be lower."]}, "run_times": {"this_property": ["The learned potential PET-MAD, relaxations and nudged elastic bands for a vacancy's hops, then single points of the smaller cell in PET-OMat (47 atoms, at least 4 paths, minima and saddles relaxed again with 287 atoms): 19 min on 16 vCPUs (Intel Xeon).", "The learned potential PET-MAD, finite-difference Hessian to precondition DFT's steps, 2 runs (47 atoms): 52 s each on 4 vCPUs (Intel Xeon).", "r²SCAN single point, 4 runs (47 atoms, 80 k-points): 23 to 54 s each on 16 vCPUs, summing to 2.4 min.", "Together these used 5.9 vCPU-hours."]}}